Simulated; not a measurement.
{"defect": "interstitial H", "place": "6.2 Å into the GaAs from interface 2, the lower (110) face of GaAs under HfO₂", "stack": "HfO₂ on GaAs(110)", "series": ["interstitial H in a stack of HfO₂ on GaAs(110), by its depth at interface 2, the lower (110) face of GaAs under HfO₂"], "model": "The clean cell has 217 atoms and is 11.3 × 12.0 Å in the plane. It repeats 16 Å of GaAs and 11 Å of amorphous HfO₂, with no vacuum. The cell is a periodic stack of 16 Å of GaAs(110), at its own r²SCAN lattice in the plane, and 11 Å of amorphous HfO₂, of about 9.7 g/cm³. The channel's two faces have 10 As–Hf, 10 Ga–O, 2 Ga–H and 2 As–H bonds. The film has just enough oxygen to close every shell. The learned potentials NEP89 and PET-MAD melted the film and cooled it over about 160 ps, with restraints that kept the faces' chosen bonds, the layers and a small dipole, and kept it from crystallising. It was chosen from several such quenches for a clean gap and a weak field in the channel, in r²SCAN. r²SCAN made and undid 12 defects in it, to let it settle, and relaxed its atoms and its period. A real interface has many local structures, and this is only one model. Its faces' As was allowed to bond to the film's metal but not to O, which sets a large dipole. One As atom there is threefold. In HSE06 the film's bands, and probably its defects' levels with them, lie 1.1 eV lower against the channel than on a cation-terminated (001) face, and the barrier for electrons is 1.0 eV in place of 2.1.", "method": "Plane-wave PAW DFT in our DFT code, with waves that fade out about a cutoff of 510 eV and end at 561, the one k-point (¼, ¼, ¼) and 0.01 eV of Gaussian smearing. The meta-GGA r²SCAN and the screened hybrid HSE06 each relaxed all the atoms, at a fixed lattice. The learned potential PET-MAD, which knows no charge, relaxed 70 starts near this site and proposed 26 forms. Rough neutral single points, and then the relaxed states' orbitals, suggested which charges could be stable with the Fermi level between about -0.2 and 1.5 eV on HSE06's scale below. No charge past ±4 was tried, nor past ±2 in a cell that differs from the clean one only by an O atom or an added H. r²SCAN relaxed the likeliest forms, and some that were built by rule, with the charge +1, 0 or −1. In each charge that it held, it also relaxed any new form among the lowest two that another learned potential found from those forms and 32 or more distortions. That search had two rounds, whose starts and forms are counted together, repeats included. The second had more and other distortions, and handed up to twice as many forms to r²SCAN. HSE06 relaxed the lowest of them and further starts, with the charge +1, 0 or −1. Each charge's lowest state was then solved again, in every functional, with a free spin and a search for lower electronic states. A charge counts only if it stays at the defect. Its periodic images are removed by this study's own solution of Komsa and Pasquarello's model, with a Gaussian charge and a fitted dipole between layers of calculated permittivity, lined up at the far atoms. As a check, HSE06 relaxed each state again in a cell of twice the area, without that search. A layer's band edges are calculated apart, in the same functional on a k-mesh, and lined up by the potential at its inner atoms. They are the bulk material's, and lack a thin layer's confinement, though a monolayer's are those of the lone sheet. A crystal's have r²SCAN's shift from spin–orbit coupling, which nothing else has, and a glass's lie in the tails of its bands. No energy has vibrations or temperature.", "known_errors": "Against 10 measured levels of dangling bonds at Si and SiC under SiO₂, HSE06 was 0.58 eV off on average (28% of the gap). That failed our check, as it did no better between like cases than predicting no change. On Si its +1/0 levels were on average 0.31 eV too low (28%), and its 0/−1 levels 0.13 eV too high (12%). On SiC those of a C adatom over a second-layer C, which may not be the measured centre, were 2.01 eV too high (62%). Against 46 measured levels of main-group defects in bulk crystals, placed in the middle of such stacks' channels, HSE06 gave a value for 43, and was 0.13 eV off on average (7% of the gap). That missed our marks, but beat predicting no change between like cases. Against 24 measured levels of transition metals placed likewise, HSE06 was 0.18 eV off on average (13% of the gap). That passed our check. Against 9 measured levels in insulators, which are less surely assigned, HSE06 gave a value for 7, and was 0.54 eV off on average (8% of the insulator's calculated gap), mostly too low. That missed our marks, but beat predicting no change between like cases. Against 36 measured valence offsets at insulators, HSE06 was 0.73 eV off on average (36% of their size), mostly too low. That missed our marks, but beat predicting no change between like cases. HSE06's isotropic hyperfine couplings were a median of 22% from 9 measured ones. That missed our marks, but beat predicting no change between like cases. This stack's HSE06 barrier for holes from GaAs into amorphous HfO₂, as a mean over its interfaces, is 0.92 eV (38%) over the median of 3 laboratories' measurements, which span 0.8 eV. This stack's HSE06 barrier for electrons from the valence edge of GaAs into amorphous HfO₂, as a mean over its interfaces, is 1.04 eV (32%) under one laboratory's measurement. A 4×4 k-mesh moved r²SCAN's formation energies of seven defects by up to 0.03 eV (about 1%) in a stack on Si that is 12 Å wide, and a Si vacancy's by 0.18 eV (about 5%) in one of 11 Å. The search for forms had one round unless the method says two, and it can miss a lower one, above all in a glass. After one round, a harder search put some charge over 0.1 eV lower in r²SCAN in 18 of 70 random defects, by 0.55 eV on average (19% of those formation energies) and up to 1.3. After two, a third round did so in 8 of 50 others, by 0.47 eV on average (23% of those formation energies) and up to 1.0. A state with fewer than two unpaired electrons had our DFT code's light search for lower electronic states, and its standard one lowered none of 180 such states. In 139 defects, VASP's r²SCAN levels on the same structures differed by 0.02 eV on average (0.8% of the first layer's HSE06 gap).", "notes": ["In charge +1 it lies 8.0 Å into the GaAs from interface 2, the lower (110) face of GaAs under HfO₂.", "At a level outside the gap of GaAs, one of the two charges would in time give its carrier to those bands. It stays at the defect here, since this thin cell's gap is wider or its own atoms hold it."], "conventions": "Edges, levels and orbitals count from each functional's own valence edge of GaAs, where that layer comes nearest to the defect. A formation energy has the Fermi level there, and exchanges atoms with H₂ molecules. Atoms keep their numbers in the clean stack. The near atoms' places count from the defect's centre, with z across the layers. Each is at its periodic image nearest that, so a bond may cross the cell's edge. An IAO charge is an atom's charge in our DFT code's intrinsic atomic orbitals. A distortion includes any shift of whole layers against each other, which so small a cell can exaggerate.", "band_edges_eV": {"HSE06": {"GaAs": {"valence": 0.0, "conduction": 1.25}, "amorphous HfO₂": {"valence": -3.18, "conduction": 2.38}}, "HISS": {"GaAs": {"valence": 0.0, "conduction": 1.62}, "amorphous HfO₂": {"valence": -3.61, "conduction": 2.74}}, "TASK": {"GaAs": {"valence": 0.0, "conduction": 1.56}, "amorphous HfO₂": {"valence": -2.82, "conduction": 2.49}}, "r²SCAN": {"GaAs": {"valence": 0.0, "conduction": 0.85}, "amorphous HfO₂": {"valence": -2.64, "conduction": 1.81}}, "G₀W₀ from HSE06, in the bulk crystal, on HSE06's scale, with no like correction to the defect's levels": {"known_error": "G₀W₀'s edges aren't shown to be better than the hybrids'. It has no vertex terms or vibrations, its gap of Si is 1.41 eV, or 26% over the 1.12 measured at room temperature, and a start from r²SCAN made seven crystals' gaps 6 to 15% narrower.", "GaAs": {"valence": -0.58, "conduction": 0.91}}}, "lowest held charges as the Fermi level rises through the gap of GaAs": {"HSE06": ["+1", "−1"], "HISS": ["+1", "−1"], "TASK": ["+1", "−1"], "r²SCAN": ["+1", "−1"]}, "charge_transition_levels": [{"charges": "+1/0", "eV": {"HSE06": 1.26, "HISS": 1.48, "TASK": 1.23, "r²SCAN": 0.98}, "against GaAs": {"over the conduction edge": ["HSE06", "r²SCAN"], "in the gap": ["HISS", "TASK"]}, "in_HSE06": {"both_charges_can_be_the_lowest": false, "mass_weighted_distortion_angstrom_root_u": 9.3, "note": "The two charges differ in their bonds, so the distortion and any relaxation energy include that rebonding, which may have a barrier.", "from the edges of GaAs, eV": {"over_valence": 1.26, "under_conduction": -0.01}, "from the edges of amorphous HfO₂, eV": {"over_valence": 4.44, "under_conduction": 1.11}, "at the fixed atoms of charge +1": {"vertical_level_eV": 1.6, "relaxation_energy_eV": 0.33}, "at the fixed atoms of charge 0": {"vertical_level_eV": 0.8, "relaxation_energy_eV": 0.46}, "eV in a cell of twice the area": 1.27}}, {"charges": "+1/−1", "eV": {"HSE06": 0.8, "HISS": 1.03, "TASK": 0.72, "r²SCAN": 0.59}, "against GaAs": {"in the gap": ["HSE06", "HISS", "TASK", "r²SCAN"]}, "in_HSE06": {"both_charges_can_be_the_lowest": true, "mass_weighted_distortion_angstrom_root_u": 10.4, "note": "The two charges differ in their bonds, so the distortion and any relaxation energy include that rebonding, which may have a barrier.", "from the edges of GaAs, eV": {"over_valence": 0.8, "under_conduction": 0.45}, "from the edges of amorphous HfO₂, eV": {"over_valence": 3.98, "under_conduction": 1.57}, "eV in a cell of twice the area": 0.81}}, {"charges": "0/−1", "eV": {"HSE06": 0.34, "HISS": 0.57, "TASK": 0.2, "r²SCAN": 0.2}, "against GaAs": {"in the gap": ["HSE06", "HISS", "TASK", "r²SCAN"]}, "in_HSE06": {"both_charges_can_be_the_lowest": false, "mass_weighted_distortion_angstrom_root_u": 10.1, "note": "The two charges differ in their bonds, so the distortion and any relaxation energy include that rebonding, which may have a barrier.", "from the edges of GaAs, eV": {"over_valence": 0.34, "under_conduction": 0.91}, "from the edges of amorphous HfO₂, eV": {"over_valence": 3.52, "under_conduction": 2.03}, "at the fixed atoms of charge 0": {"vertical_level_eV": 1.82, "relaxation_energy_eV": 1.47}, "eV in a cell of twice the area": 0.35}}], "U = E(q+1) + E(q−1) − 2E(q), in eV, by q": {"0": {"HSE06": -0.92, "HISS": -0.91, "TASK": -1.04, "r²SCAN": -0.78}}, "charge_states": [{"charge": "+1", "formation_energy_eV": {"HSE06": 0.79, "HISS": 0.62, "r²SCAN": 0.96}, "in_HSE06": {"net_spin_moment_mu_B": 0, "atoms": [{"atom": "H218", "bonds_angstrom": {"As38": 1.528, "Ga53": 1.886}, "bond_angles_degrees": [174.5], "iao_charge": -0.05}, {"atom": "As38", "bonds_angstrom": {"H218": 1.528, "Ga27": 2.468, "Ga43": 2.469, "Ga48": 2.474}, "bond_angles_degrees": [100.0, 101.3, 104.5, 115.2, 115.3, 117.0], "iao_charge": 0.1, "iao_charge_in_the_clean_stack": -0.08}, {"atom": "Ga53", "bonds_angstrom": {"H218": 1.886, "As54": 2.398, "As65": 2.406, "As49": 2.41}, "bond_angles_degrees": [94.1, 96.9, 99.8, 117.4, 117.7, 120.6], "iao_charge": 0.2, "iao_charge_in_the_clean_stack": 0.08}], "new_bonds_angstrom": {"As38–H218": 1.53, "Ga53–H218": 1.89}, "broken_bonds_angstrom": {"As38–Ga53": 3.41}, "largest_move_of_a_host_atom_angstrom": {"within 5 Å": 0.56, "beyond": 0.1}, "localised_orbitals": [{"eV": 1.56, "spin": "both", "filling": 0.0, "share_on_the_near_atoms": 0.57, "largest_shares": {"Ga53": 0.17, "As38": 0.13, "H218": 0.12, "Ga75": 0.03}}], "included_correction_for_periodic_images_eV": 0.07, "near_atoms_angstrom": {"As38": [0.95, 0.06, 0.56], "Ga27": [-0.74, 0.07, -1.24], "H218": [0.14, 0.03, 1.85], "As29": [-2.09, -1.98, -1.21], "Ga43": [2.23, -2.04, 0.8], "As26": [-2.08, 2.1, -1.06], "Ga48": [2.21, 2.18, 0.84], "As17": [0.79, 0.09, -3.16], "Ga53": [-1.0, 0.08, 3.35], "As49": [-2.13, -1.97, 2.79], "Ga37": [-3.54, -1.93, 0.77], "As39": [0.72, -3.95, 0.86], "Ga28": [-0.62, -3.96, -1.18], "Ga42": [-3.55, 2.07, 0.9], "As54": [-2.16, 2.14, 2.92], "As41": [0.7, 4.1, 0.81], "As35": [3.57, -1.99, -1.23], "As65": [0.74, 0.1, 5.02]}}, "change of HSE06's formation energy in a cell of twice the area, eV": -0.01, "higher_forms_without_the_electronic_search": {"r²SCAN": [{"eV_higher": 0.03, "net_spin_moment_mu_B": 0, "new_bonds_angstrom": {"Ga53–H218": 1.84, "As54–H218": 1.54}, "broken_bonds_angstrom": {"Ga53–As54": 3.34}}, {"eV_higher": 0.54, "net_spin_moment_mu_B": 0, "new_bonds_angstrom": {"As38–H218": 1.52}, "broken_bonds_angstrom": {"As38–Ga43": 3.04}}]}}, {"charge": "0", "formation_energy_eV": {"HSE06": 2.05, "HISS": 2.11, "r²SCAN": 1.94}, "in_HSE06": {"net_spin_moment_mu_B": 1, "atoms": [{"atom": "H218", "bonds_angstrom": {"Ga27": 1.668, "As38": 1.725}, "bond_angles_degrees": [173.2], "iao_charge": -0.07}, {"atom": "As38", "bonds_angstrom": {"H218": 1.725, "Ga48": 2.421, "Ga53": 2.425, "Ga43": 2.429}, "bond_angles_degrees": [95.7, 96.2, 101.4, 117.4, 118.2, 119.0], "iao_charge": -0.02, "iao_charge_in_the_clean_stack": -0.08}, {"atom": "Ga27", "bonds_angstrom": {"H218": 1.668, "As29": 2.429, "As26": 2.432, "As17": 2.446}, "bond_angles_degrees": [101.7, 102.7, 104.0, 114.2, 114.7, 116.9], "iao_charge": 0.07, "iao_charge_in_the_clean_stack": 0.08}], "new_bonds_angstrom": {"Ga27–H218": 1.67, "As38–H218": 1.73}, "broken_bonds_angstrom": {"Ga27–As38": 3.39}, "largest_move_of_a_host_atom_angstrom": {"within 5 Å": 0.59, "beyond": 0.12}, "hirshfeld_spins": {"As38": 0.35, "Ga27": 0.18}, "hyperfine_couplings_MHz": [{"atom": "Ga27", "isotope": "Ga-69", "isotropic": 1062.2, "principal_values": [999.7, 1000.3, 1186.8]}, {"atom": "As38", "isotope": "As-75", "isotropic": 242.7, "principal_values": [108.0, 108.7, 511.4]}, {"atom": "As29", "isotope": "As-75", "isotropic": 65.7, "principal_values": [56.2, 60.0, 80.9]}, {"atom": "As26", "isotope": "As-75", "isotropic": 42.8, "principal_values": [35.7, 37.6, 55.1]}], "localised_orbitals": [{"eV": 0.88, "spin": "up", "filling": 1.0, "share_on_the_near_atoms": 0.71, "largest_shares": {"As38": 0.28, "H218": 0.15, "Ga27": 0.12}}], "included_correction_for_periodic_images_eV": 0.0, "near_atoms_angstrom": {"H218": [0.0, 0.0, 0.0], "Ga27": [-0.91, 0.05, -1.4], "As38": [1.07, 0.08, 1.35], "Ga53": [-0.68, 0.09, 3.04], "Ga43": [2.22, -2.01, 0.9], "As26": [-2.15, 2.12, -1.11], "As29": [-2.18, -2.02, -1.28], "Ga48": [2.21, 2.17, 0.93], "As17": [0.76, 0.1, -3.19], "As49": [-2.08, -1.91, 2.77], "As39": [0.71, -3.93, 0.86], "Ga37": [-3.53, -1.93, 0.78], "As54": [-2.09, 2.08, 2.9], "Ga28": [-0.64, -3.95, -1.18], "Ga42": [-3.53, 2.07, 0.91], "As35": [3.52, -1.96, -1.19], "As41": [0.7, 4.1, 0.82]}}, "change of HSE06's formation energy in a cell of twice the area, eV": 0.0, "higher_forms_without_the_electronic_search": {"HSE06": [{"eV_higher": 0.11, "net_spin_moment_mu_B": 1, "new_bonds_angstrom": {"As38–H218": 1.63}}], "r²SCAN": [{"eV_higher": 0.04, "net_spin_moment_mu_B": 1, "new_bonds_angstrom": {"As38–H218": 1.72, "Ga53–H218": 1.67}, "broken_bonds_angstrom": {"As38–Ga53": 3.38}}, {"eV_higher": 0.08, "net_spin_moment_mu_B": 1, "new_bonds_angstrom": {"As41–H218": 1.73, "Ga48–H218": 1.65}, "broken_bonds_angstrom": {"As41–Ga48": 3.38}}, {"eV_higher": 0.14, "net_spin_moment_mu_B": 1, "new_bonds_angstrom": {"As26–H218": 1.71, "Ga42–H218": 1.66}, "broken_bonds_angstrom": {"As26–Ga42": 3.36}}, {"eV_higher": 0.19, "net_spin_moment_mu_B": 1, "new_bonds_angstrom": {"Ga27–H218": 1.81}}]}}, {"charge": "−1", "formation_energy_eV": {"HSE06": 2.39, "HISS": 2.68, "r²SCAN": 2.14}, "in_HSE06": {"net_spin_moment_mu_B": 0, "atoms": [{"atom": "H218", "bonds_angstrom": {"Ga27": 1.654}, "iao_charge": -0.19}, {"atom": "As17", "bonds_angstrom": {"Ga5": 2.393, "Ga24": 2.419, "Ga21": 2.43}, "bond_angles_degrees": [102.0, 107.1, 111.6], "iao_charge": -0.17, "iao_charge_in_the_clean_stack": -0.1}, {"atom": "Ga27", "bonds_angstrom": {"H218": 1.654, "As26": 2.426, "As38": 2.436, "As29": 2.443}, "bond_angles_degrees": [87.8, 88.3, 89.4, 117.7, 120.4, 121.7], "iao_charge": 0.07, "iao_charge_in_the_clean_stack": 0.08}], "new_bonds_angstrom": {"Ga27–H218": 1.65}, "broken_bonds_angstrom": {"As17–Ga27": 2.97}, "largest_move_of_a_host_atom_angstrom": {"within 5 Å": 0.73, "beyond": 0.11}, "included_correction_for_periodic_images_eV": 0.05, "near_atoms_angstrom": {"As38": [0.81, 0.07, 0.93], "Ga27": [-1.13, 0.06, -0.54], "H218": [-2.12, 0.03, 0.79], "Ga53": [-0.67, 0.06, 2.89], "As17": [0.64, 0.1, -2.92], "Ga43": [2.15, -1.96, 0.83], "Ga48": [2.14, 2.11, 0.86], "As29": [-2.14, -2.05, -1.25], "As26": [-2.13, 2.2, -1.1], "As49": [-2.09, -1.94, 2.78], "Ga37": [-3.51, -1.93, 0.77], "As39": [0.71, -3.94, 0.86], "As54": [-2.11, 2.06, 2.9], "Ga28": [-0.63, -3.97, -1.19], "Ga42": [-3.54, 2.08, 0.9], "As35": [3.51, -1.97, -1.22], "Ga24": [2.04, -1.86, -3.2], "As41": [0.69, 4.09, 0.81], "Ga21": [2.08, 2.04, -3.13], "Ga5": [-0.87, -0.09, -4.77]}}, "change of HSE06's formation energy in a cell of twice the area, eV": 0.0, "higher_forms_without_the_electronic_search": {"r²SCAN": [{"eV_higher": 0.07, "net_spin_moment_mu_B": 0, "new_bonds_angstrom": {"Ga37–H218": 1.66}, "broken_bonds_angstrom": {"Ga37–As45": 2.9}}, {"eV_higher": 0.12, "net_spin_moment_mu_B": 0, "new_bonds_angstrom": {"Ga53–H218": 1.65}, "broken_bonds_angstrom": {"Ga53–As65": 3.03}}, {"eV_higher": 0.62, "net_spin_moment_mu_B": 0, "new_bonds_angstrom": {"As26–H218": 1.62}}, {"eV_higher": 0.98, "net_spin_moment_mu_B": 0, "new_bonds_angstrom": {"Ga27–H218": 1.54}, "broken_bonds_angstrom": {"Ga27–As38": 3.8}}, {"eV_higher": 1.19, "net_spin_moment_mu_B": 0, "new_bonds_angstrom": {"Ga42–H218": 1.54}, "broken_bonds_angstrom": {"As26–Ga42": 3.79}}]}}], "agreement_of_the_functionals": {"formation_energies_of_one_sign": "3 of 3"}, "run_times": ["r²SCAN relaxation in our DFT code, 18 runs (217 to 218 atoms): 143 to 1,097 s each on 16 vCPUs (AMD EPYC, Intel Xeon).", "search of the defect's forms with the learned potential PET-MAD, 2 runs (218 atoms): 257 to 338 s each on 16 vCPUs (AMD EPYC, Intel Xeon).", "r²SCAN single point with a search for lower states in our DFT code, 4 runs (217 to 218 atoms): 282 to 427 s each on 32 vCPUs (AMD EPYC, AMD EPYC 9755, Intel Xeon).", "r²SCAN rough single points on the proposed forms in our DFT code, 7 runs (218 atoms): 100 to 496 s each on 16 vCPUs (AMD EPYC, Intel Xeon, Intel Xeon 6975P-C).", "r²SCAN relaxation in our DFT code, 10 runs (218 atoms): 254 to 1,003 s each on 32 vCPUs (AMD EPYC, Intel Xeon).", "relaxations with a learned potential, and not DFT, 6 runs (218 atoms): 5 to 11 s each on one shared H100.", "HSE06 relaxation in our DFT code, 5 runs (217 to 218 atoms): 318 to 3,084 s each on 32 vCPUs (AMD EPYC, AMD EPYC 9755, Intel Xeon).", "HSE06 single point with a search for lower states in our DFT code, 7 runs (217 to 218 atoms): 66 to 83 s each on one H100.", "HISS single point with a search for lower states in our DFT code, 3 runs (218 atoms): 90 to 121 s each on one H100.", "HISS single point with a search for lower states in our DFT code (217 atoms): 97 s on one H200.", "TASK single point with a search for lower states in our DFT code, 3 runs (218 atoms): 20 to 21 s each on one H100.", "TASK single point with a search for lower states in our DFT code (217 atoms): 24 s on one H200.", "HSE06 relaxation in our DFT code (434 atoms): 2,775 s on 60 vCPUs (AMD EPYC).", "HSE06 relaxation in our DFT code, 3 runs (435 atoms): 73 to 140 s each on one H100."]}